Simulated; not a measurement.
{"property": "capture of carriers at a defect's level", "host": "wurtzite GaN", "formula": "GaN", "space_group": "P6_3mc", "defect": "Li on a site of Ga next to Li on a site of Ga", "symbol": "Li_Ga–Li_Ga", "level": "(-1/-2)", "method": "Every value is calculated by DFT, and not measured, in our plane-wave PAW DFT code. Each is under its method's name: the screened hybrid HSE06; DD-r²SCAN, which is r²SCAN with a share of 1/ε∞ = 0.184 of unscreened exact exchange; the middle-range hybrid HISS; or plain r²SCAN, whose gap is too narrow. The cell has 156 sites, on r²SCAN's lattice, with one mean-value k-point and smooth cutoffs centred on 480 eV (HSE06 and HISS) and 510 eV (DD-r²SCAN and r²SCAN). Each charge's start came from a search of many sites, shapes and spins in r²SCAN and HSE06, on an earlier build. HSE06 relaxed those starts. To find two states that a downhill path joins, one charge's structure is then given the other charge and relaxed. Each method relaxed both states at those spins, and followed each along the line through the minima, with closed shells kept unpolarised. Lower electronic states were searched for at both minima's structures, and not at the other points. The points take a looser SCF tolerance than the default, which moved a test's energy by under 0.2 meV. Where the carrier leaves its orbital on the defect, the difference of the two curves is extended as a straight line. Levels have Kumagai and Oba's correction (Phys. Rev. B 89, 195205), and count from that method's own band edges. The ions beyond the cell are added, as a second vibration that a point charge displaces, to the relaxation energies, Huang–Rhys factors, light, barriers and cross-sections. Cross-sections follow Alkauskas, Yan and Van de Walle (Phys. Rev. B 90, 075202), on each method's anharmonic curves. All take HSE06's electron–phonon coupling with the bands within 26 meV of the edge, uncorrected for the cell's charge, and a point charge's Sommerfeld factor at HSE06's harmonic mean mass. That analysis is by our own code. There is no spin–orbit coupling, dispersion term, vibrational entropy or narrowing of the gap by vibrations.", "lab_check": {"result": "This kind missed most of the marks that were set before it was compared with measurements. Only its levels passed. The figures are HSE06's, mostly for Si, Ge and GaN, and no gate oxide or silicon nitride was checked.", "levels": "Passed in HSE06 and DD-r²SCAN, and missed in the other two. 55 of 57 were found, and missed by 0.13 eV on average (10% of the gap), and by up to 0.67. DD-r²SCAN's missed by 0.13, HISS's by 0.18 and r²SCAN's by 0.28. Differences within a host missed by 0.14 eV, which is 90% of their mean size, though those over 0.2 eV had the right sign in 93% of pairs. The only three in oxides (Ga₂O₃ and ZnO) were all about 0.4 eV too shallow (34 to 71% of their depth). HSE06's gaps of GaN and AlN are 8% too narrow, and the other hybrids' 5 to 16% too wide. Oxides' gaps may be further off.", "relaxation_energies": "Missed. 20 were too large by 0.17 eV on average (53% of the measured mean), as an offset and not a factor, and the other hybrids' were larger still. In GaN about 0.07 eV of that comes from how the measured ones are defined. Changes within a host were good to 28%, and those over 0.1 eV had the right sign in 96% of pairs. Ten phonon energies were 37% too low, largely as they leave out the ions beyond the cell.", "light": "Missed. All 16 energies were too low, by 0.45 eV on average (17%; DD-r²SCAN's missed by 12% and HISS's by 11%) and by up to 1.3 in ZnO, though changes over 0.2 eV within a host all had the right sign. Ten widths in GaN were within 11% on average, but their order was unreliable.", "cross_sections": "Missed badly. 30 of 44 got a value. The 16 that release under three times their relaxation energy were off by a median factor of 10, and by up to 10⁵. The other 14 were off by a median factor of about 6,000, and by up to 10¹⁰ or more, nearly all too low, as were all 7 at attractive centres.", "barriers": "Missed. The cross-sections' own had a value for only 11, which missed by 0.02 eV on average, or as much as their size. Of the 16 classical barriers on the curves, 8 were under 0.1 eV, and the rest were 0.12 to 2.3 eV. So a high barrier or a small cross-section here doesn't show that the real capture is slow."}, "known_error": "A random sample, of 69 levels of 25 defects, was repeated in HSE06 in a cell about twice as large, at one k-point. In gaps over 2 eV the levels moved by 0.3% of the gap on average, the relaxation energies by 1.5% of their mean and the barriers by 5% of theirs. In narrower gaps those were 1.3%, 7% and 27%, the last mostly in a few cases. Cross-sections typically moved under twofold, but at worst by over 10⁵ (in Ge). By the later, fuller set of those repeats, about one in nine distances between the minima, and one in seven Huang–Rhys factors, moved by 10% or more. Searching 26 crossings in all coordinates changed their barriers by about 20% of their mean, and lowered 5 by over 0.1 eV. In a small cell, VASP's HSE06 repeated 172 sums of the two relaxation energies to 0.3% of their mean in the wider gaps, and to 0.5% in the narrower. In one more it ended in another electronic state, and was 55% higher. A barrier that rests on an extended curve is rough. Searching 61 defects again, with three times the random moves, found a lower state at 7 of their 183 stable charges (4%).", "definitions": "Q is the mass-weighted distance along the straight line from the higher charge's minimum (x = 0) to the lower's (x = 1). A charge's relaxation energy is its energy at the other's structure above its own minimum. Its phonon energy is from the cell's curvature along Q about that minimum, and its Huang–Rhys factor counts the phonons in its relaxation. A barrier on the curves is the least classical energy at which the two states meet, with the carrier at its band's edge. Tunnelling or a crossing off the line can make a real activation energy far lower, and a repulsive centre's field adds to it. Marcus's is (released − λ)²/4λ, for the mean relaxation energy λ, where the two are within twofold. A capture is inverted if it releases more than the final charge's relaxation energy. Light's energies are vertical ones, between the level and that band's edge. They're given where they lie in the gap and both charges keep the carrier on the defect, and don't show that it glows. A width is at half height, for a Gaussian. It takes one vibration along the line for all those in the cell, and so is narrower than they would give wherever soft and stiff ones both take part. A cross-section is for direct capture by many phonons alone, into one final structure, and is the coefficient over √(3kT/m), with the density-of-states mass. It leaves out capture through excited or hydrogen-like states, other vibrations, Auger capture and light, so a real one can be far larger. The carrier is taken to be in its band, though many oxides trap holes by themselves. A host's atom between the sites, with an empty site beside it, has sometimes just swung aside by about 1 Å, with its bonds whole. A small v is a vacancy.", "notes_with_values_in_HSE06_unless_they_name_another_method": ["Some of these results are doubtful; see the notes after them."], "band_gap_eV": {"HSE06": 3.21, "DD-r²SCAN": 3.69, "HISS": 4.06, "r²SCAN": 2.36}, "level_above_valence_band_eV": {"HSE06": 1.0, "DD-r²SCAN": 1.29, "HISS": 1.43, "r²SCAN": 0.57}, "distance_between_the_minima_u½Å": {"HSE06": 1.91, "DD-r²SCAN": 1.96, "HISS": 2.09, "r²SCAN": 1.28}, "longest_move_of_an_atom_Å": {"HSE06": 0.3, "DD-r²SCAN": 0.31, "HISS": 0.35, "r²SCAN": 0.12}, "part_of_each_relaxation_energy_from_ions_beyond_the_cell_eV": 0.14, "states": [{"charge": -1, "net_spin_μB": 1, "structure_in_HSE06": "One Li lies on a 4-fold site of Ga, with 4 N at 1.92 to 2.36 Å. One Li lies 0.32 Å from a 4-fold site of Ga, with 4 N at 1.92 to 2.49 Å. Those two atoms are 2.97 Å apart.", "relaxation_is_a_rough_one_from_an_extended_curve_in": "HSE06, DD-r²SCAN and r²SCAN", "relaxation_energy_eV": {"HSE06": 0.57, "DD-r²SCAN": 0.66, "HISS": 0.85, "r²SCAN": 0.24}, "phonon_energy_meV": {"HSE06": 34, "DD-r²SCAN": 35, "HISS": 37, "r²SCAN": 26}, "Huang_Rhys_factor": {"HSE06": 14.0, "DD-r²SCAN": 16.0, "HISS": 21.0, "r²SCAN": 5.2}}, {"charge": -2, "net_spin_μB": 2, "structure_in_HSE06": "One Li lies on a 4-fold site of Ga, with 4 N at 1.92 to 2.36 Å. One Li lies on a 4-fold site of Ga, with 4 N at 1.98 to 2.16 Å. Those two atoms are 3.23 Å apart.", "relaxation_energy_eV": {"HSE06": 0.77, "DD-r²SCAN": 0.83, "HISS": 0.95, "r²SCAN": 0.3}, "phonon_energy_meV": {"HSE06": 43, "DD-r²SCAN": 43, "HISS": 44, "r²SCAN": 32}, "Huang_Rhys_factor": {"HSE06": 16.0, "DD-r²SCAN": 17.0, "HISS": 20.0, "r²SCAN": 6.6}}], "electron_capture": {"reaction": "Li_Ga–Li_Ga(-1) + e⁻ → Li_Ga–Li_Ga(-2)", "centre": "repulsive", "energy_released_eV": {"HSE06": 2.21, "DD-r²SCAN": 2.4, "HISS": 2.63, "r²SCAN": 1.79}, "barrier_rests_on_an_extended_curve_in": "HSE06, DD-r²SCAN and HISS", "barrier_on_the_curves_eV": {"HSE06": "0.5 to 0.7, by whether the extension is straight or follows the carrier's eigenvalue, whose 0.5 is usually the nearer"}, "Marcus's_barrier_eV": {"HSE06": 0.89, "DD-r²SCAN": 0.93, "HISS": 0.83, "r²SCAN": 2.13}, "emitted_light_eV": {"HSE06": 1.44, "DD-r²SCAN": 1.58, "HISS": 1.67, "r²SCAN": 1.49}, "its_width_at_0_K_eV": {"HSE06": 0.43, "DD-r²SCAN": 0.45, "HISS": 0.48, "r²SCAN": 0.31}, "absorbed_light_that_frees_the_carrier_eV": {"HISS": 3.47}, "doubts_on_the_cross_section": "The coupling along the line is very weak, as it is where symmetry forbids it, so other vibrations, or a band just past the edge, may carry the capture.", "direct_multiphonon_cross_section_at_300_K_cm²": {"DD-r²SCAN": "under 1e-24", "HISS": "under 1e-24", "r²SCAN": "under 1e-24"}, "in_HSE06": {"coupling_eV_per_u½Å": 0.0025, "coupling_taken_at": "Li_Ga–Li_Ga(-1)", "Sommerfeld_factor_at_300_K": 0.034}}, "hole_capture": {"reaction": "Li_Ga–Li_Ga(-2) + h⁺ → Li_Ga–Li_Ga(-1)", "centre": "attractive", "energy_released_eV": {"HSE06": 1.0, "DD-r²SCAN": 1.29, "HISS": 1.43, "r²SCAN": 0.57}, "barrier_rests_on_an_extended_curve_in": "HSE06, DD-r²SCAN, HISS and r²SCAN", "Marcus's_barrier_eV": {"HSE06": 0.04, "DD-r²SCAN": 0.1, "HISS": 0.08, "r²SCAN": 0.09}, "emitted_light_eV": {"HISS": 0.58}, "its_width_at_0_K_eV": {"HISS": 0.43}, "absorbed_light_that_frees_the_carrier_eV": {"HSE06": 1.77, "DD-r²SCAN": 2.11, "HISS": 2.38, "r²SCAN": 0.88}, "doubts_on_the_cross_section": "A value over 3.2e-14 cm² passes what s-wave scattering allows at 300 K, so it only shows that the capture is very fast.", "direct_multiphonon_cross_section_at_300_K_cm²": {"HSE06": 1.8e-13, "DD-r²SCAN": 3.2e-14, "HISS": 8.6e-14, "r²SCAN": 1e-13}, "its_range_among_the_hybrids_in_decades": 0.8, "in_HSE06": {"coupling_eV_per_u½Å": 0.079, "coupling_taken_at": "Li_Ga–Li_Ga(-1)", "Sommerfeld_factor_at_300_K": 23.0, "coefficient_at_300_K_cm³_per_s": 1.8e-06, "cross_section_cm²": {"150 K": 2.7e-13, "450 K": 1.7e-13}, "its_activation_energy_near_300_K_eV": -0.01}}, "agreement_between_methods": {"the_level_lies": {"in the gap's lower half": "HSE06, DD-r²SCAN, HISS and r²SCAN"}, "the_lower_barrier_on_the_curves_is": {"the hole's": "DD-r²SCAN, HISS and r²SCAN"}, "the_electron's_capture_is": {"inverted": "HSE06, DD-r²SCAN, HISS and r²SCAN"}, "the_hole's_capture_is": {"inverted": "HSE06, DD-r²SCAN, HISS and r²SCAN"}, "range_of_λ_among_the_hybrids_as_percent_of_its_mean": 30}, "atoms_in_HSE06": {"orbital_that_takes_the_carrier": "By Löwdin's projections at x = 0.5 and one k-point, which can make like atoms differ, it has 61% on N7 (mostly p), and 5% on the half of the atoms that is furthest from the defect.", "bonds_and_near_distances_that_change_most_Å_from_-1_to_-2": ["N7–Li2 2.491 → 2.031", "N5–Li2 2.003 → 2.160", "Ga1–N7 1.952 → 1.891", "Ga2–N7 1.940 → 1.882", "N2–Li2 1.921 → 1.979", "N3–Li2 1.939 → 1.995"], "columns": "atom | place at x = 0, in Å from the defect's middle | move to x = 1, in Å | moments at x = 0 and 1, in μB | Bader charges likewise", "nearest_atoms": ["Li1 | 1.48 -0.05 -0.13 | -0.01 0.00 0.00 | 0.04 0.04 | 0.87 0.87", "Li2 | -1.48 0.05 0.13 | -0.28 -0.10 -0.06 | 0.01 0.02 | 0.87 0.87", "N1 | 1.46 1.80 -0.62 | 0.01 0.01 0.00 | 0.02 0.02 | -1.75 -1.75", "N2 | -1.72 1.79 -0.64 | 0.01 0.01 0.00 | -0.02 0.00 | -1.74 -1.74", "N3 | -1.73 -0.14 2.04 | 0.01 0.01 0.02 | -0.02 0.00 | -1.74 -1.74", "N4 | 3.09 -1.09 -0.61 | 0.01 0.00 0.00 | 0.06 0.05 | -1.72 -1.73", "N5 | -0.11 -1.17 -0.68 | 0.05 0.01 0.01 | 0.76 0.77 | -1.31 -1.30", "N6 | 1.46 -0.14 2.23 | 0.01 0.00 0.00 | 0.70 0.70 | -1.29 -1.29", "N7 | -3.49 -1.17 -0.69 | 0.14 0.07 0.06 | -0.70 0.03 | -1.28 -1.72", "Ga1 | -3.30 -1.05 -2.63 | -0.01 -0.01 0.10 | -0.02 0.00 | 1.69 1.68", "Ga2 | -3.30 -2.95 0.05 | -0.01 0.09 -0.04 | -0.02 0.00 | 1.69 1.68", "N8 | -4.90 -3.82 -0.62 | -0.01 -0.01 0.00 | -0.04 0.00 | -1.68 -1.70"]}, "curves_in_HSE06": {"columns": "x | Q in u½Å | the cell's energy in eV above its own minimum, of Li_Ga–Li_Ga(-1) | of Li_Ga–Li_Ga(-2). Brackets mark a point that the curve leaves out, as one charge's electrons are changing their state there or before it, and a dash one that wasn't obtained.", "points": ["-2.27 | -4.33 | 2.591 | (3.120)", "-1.66 | -3.16 | 1.394 | (1.993)", "-1.08 | -2.07 | 0.601 | (1.256)", "-0.54 | -1.04 | 0.149 | (0.853)", "0.00 | 0.00 | 0.000 | 0.629", "0.25 | 0.48 | 0.031 | 0.375", "0.50 | 0.95 | 0.117 | 0.177", "0.75 | 1.43 | 0.245 | 0.047", "1.00 | 1.91 | (0.377) | 0.000", "1.44 | 2.75 | (0.585) | 0.182", "1.77 | 3.39 | – | 0.654", "2.07 | 3.96 | – | 1.464", "2.35 | 4.48 | – | 2.678"]}, "host_crystal": {"primitive_cell_Å": ["3.1839 0.0000 0.0000", "-1.5920 2.7574 0.0000", "0.0000 0.0000 5.1846"], "supercell_matrix": [[3, -1, 1], [-2, -3, 2], [1, -2, -2]], "nearest_image_Å": 12.6, "means_over_directions_in_r²SCAN": {"optical_permittivity": 5.43, "static_permittivity": 9.95, "mean_longitudinal_optical_phonon_meV": 91}, "masses_of_one_band_and_valley_in_HSE06": {"electron": {"density_of_states": 0.2, "harmonic_mean": 0.2}, "hole": {"density_of_states": 1.4, "harmonic_mean": 0.51}}}, "notes_on_the_results": {"notes_with_values_in_HSE06_unless_they_name_another_method": ["This Li_Ga–Li_Ga(-1) lies 0.75 eV above the lowest that was found at that charge, and so is metastable. The level between the two charges' lowest states is at 1.75 eV from the valence band's edge.", "Li_Ga–Li_Ga(-1) has opposed moments, and may be a broken-symmetry stand-in for its true spin state.", "Li_Ga–Li_Ga(-2) is never the lowest charge (a negative U), by at least 0.17 eV: -1 and -3 are equal at 1.58 eV from the valence band's edge.", "In the search for starts this pair at -2 lay above its separated parts at every Fermi level, so there it isn't bound, and would last only while they can't move.", "In HSE06, DD-r²SCAN and HISS Li_Ga–Li_Ga(-2) changes its electronic state on the way to the conduction band, probably as its remaining hole hops to the carrier's atom. Its curve is extended from before that change."]}, "run_times": ["HSE06 relaxation and search for lower electronic states in our DFT code, 4 runs (156 atoms): 29 to 51 s each on one H100.", "HSE06 in our DFT code: both charges' relaxations, the points of both curves, and the searches for lower electronic states (156 atoms): 239 s on one H100.", "HSE06 relaxation of the perfect supercell, and band edges in the primitive cell, in our DFT code (156 atoms): 19 s on one H200.", "HSE06 electron–phonon couplings with the band edges in our DFT code (156 atoms): 182 s on one H100.", "DD-r²SCAN in our DFT code: both charges' relaxations, the points of both curves, and the searches for lower electronic states (156 atoms): 323 s on one H100.", "DD-r²SCAN relaxation of the perfect supercell, and band edges in the primitive cell, in our DFT code (156 atoms): 17 s on one H200.", "HISS in our DFT code: both charges' relaxations, the points of both curves, and the searches for lower electronic states (156 atoms): 358 s on one H100.", "HISS relaxation of the perfect supercell, and band edges in the primitive cell, in our DFT code (156 atoms): 28 s on one H200.", "r²SCAN in our DFT code: both charges' relaxations, the points of both curves, and the searches for lower electronic states (156 atoms): 1,313 s on 32 vCPUs (AMD EPYC 9755).", "r²SCAN relaxation of the perfect supercell, and band edges in the primitive cell, in our DFT code (156 atoms): 12 s on one H200."]}